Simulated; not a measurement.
{"subject": "Diffusion of S in place of Cu, with one Cu vacancy, along the coincidence interface of Al-terminated θ-CuAl2(001) with Ti(0001)", "series": ["Vacancies, alone or with a guest, diffusing along the coincidence interface of Al-terminated θ-CuAl2(001) with Ti(0001), in which the moving element changes", "Diffusion of S in place of Cu, with one Cu vacancy, along interfaces of CuAl2 (θ phase), in which the liner or cap changes"], "method": "Plane-wave PAW r²SCAN, at a cutoff of 450 eV, with no spin–orbit coupling, zero-point energy, tunnelling or entropy. The periodic cell has 150 sites and one defect, 8.5 Å from its images. Its size is fixed, as are the atoms at its second interface, 12.4 Å away through the CuAl2 and 9.2 Å on the other side. The perfect crystal's cell has 96 sites, and meshes that are about as dense. A learned potential proposed the defect's forms and the hops between them, some of several atoms at once, from 4.5 Å into the CuAl2, where heights are negative, to 1.0 Å beyond the interface. The guest wasn't tried on the sites of the Ti or inside that, where it may lie lower. An optimiser of ours then relaxed on r²SCAN's forces the forms that might be lowest, and the forms and saddles of the lowest routes, aiming at 0.03 eV/Å, on 4 k-points and with a Gaussian smearing of 0.25 eV. Those runs had no spin. It passed by those of the host's hops that the potential, corrected by the case's DFT results, put about 0.3 eV or more under their route's top. Hops in which atoms pass from site to site in a ring round the cell, or that take an antisite about half its width from the rest of the defect, were left out. Each relaxed hop was traced from end to end, in steps that move no atom by more than about 1 Å, so a short one may have no points but its ends and its top. No frequencies were calculated. Each energy is a single point on 26 k-points, with a search for lower electronic states, extrapolated from a smearing of 0.15 eV. There the program solves a few k-points and interpolates to the rest, and the search's trials take a coarser mesh. The other methods are such single points on r²SCAN's deciding structures, on 26 k-points, scaled to their own volume of CuAl2: PBEsol (360 eV, lengths × 1.0011) and RPBE (360 eV, lengths × 1.0199). Lengths, charges and moments are r²SCAN's. A route is a chain of hops that carries S on without end, at least partly along the named direction, and its migration barrier is its highest point over that defect's lowest form. A guest and its vacancy or extra atom travel together, within about half the cell's width, so routes on which they part are left out. Of the host's atoms only Cu was sent from site to site, so forms and routes with antisites weren't sought, though any that turned up count. They could raise or lower the barrier. Each migration barrier counts from the lowest state in its own cell, so where the interface binds the mover it can have a higher one than the crystal and still carry more.", "known_errors": "In random cases without a gap, a second search, twice as hard and on another potential, changed the easiest direction's value by 0.03 eV on average (2% of the mean value), and by over 0.1 eV in 4 of 32, and the other direction's by 0.02 eV on average (1% of the mean value), and by over 0.1 eV in 3 of 32. In tests, mostly of metals' grain boundaries, a new search in a cell of about twice the area changed the easiest direction's value by 0.15 eV on average (8% of the mean value), and by over 0.1 eV in 7 of 12, and the other direction's by 0.13 eV on average (6% of the mean value), and by over 0.1 eV in 3 of 11. One ordered boundary or interface at 0 K isn't a real one, which is more disordered and has many routes. ", "lab_check": "This sort missed its lab check, of activation energies along wires' interfaces. Differences between liners or caps were off by 0.39 eV, or 128% of their measured size. Real liners and caps are often amorphous, and ours are crystals.", "clean_interface": {"method": "r²SCAN", "surface_cells_of_wire_and_partner": [3, 15], "angle_between_their_shortest_lattice_vectors_deg": 15.0, "wire_strain_percent": 0, "partner_principal_strains_percent": [0.1, -3.6], "wire_thickness_A": 12.4, "partner_thickness_A": 9.3, "wire_atoms_in_a_full_layer": 18, "wire_atoms_added_at_the_interface": 0, "wires_outer_layers": [{"atoms": 18, "spacing_from_the_partners_first_layer_A": 2.48}], "pairs_across_the_interface": {"Al-Ti": {"shortest_A": 2.63, "within_3.37_A": {"pairs_per_nm2": 43.5, "mean_A": 2.87}}, "Cu-Ti": {"shortest_A": 2.8, "within_3.5_A": {"pairs_per_nm2": 5.6, "mean_A": 2.9}}}, "work_of_separation_J_m2": 3.29, "parted_face": "The faces keep the interface's own arrangement or number of atoms, so they aren't both perfect.", "work_of_adhesion_against_a_perfect_face_J_m2": 3.26, "work_of_parting_one_layer_within_the_wire_J_m2": 2.17, "partner": "Every layer of it has distorted, by 0.51 to 0.76 Å.", "doubts": ["Some of these results are doubtful; see the notes after them."], "found_by": "learned potentials' searches over translations and the number of the wire's formula units, with the lowest forms relaxed in r²SCAN. The orientation and termination were chosen, and the interface was kept sharp.", "notes_on_the_results": {"doubts": ["It has an electronic state 0.10 eV a cell below the one in which it was relaxed."]}}, "doubts": ["Some of these results are doubtful; see the notes after them."], "in_the_perfect_crystal": [{"defect": "S in place of Cu, with one Cu vacancy", "searched": {"PET-MAD": {"starts": 111, "forms": 53, "paths": 242}, "r²SCAN": {"forms": 5, "paths": 3, "further_tops_looked_at": 10}}, "forms": [{"form": "A", "S": {"neighbours_A": {"Al": [2.31, 2.43, 2.44, 2.64, 2.89], "Cu": [2.63]}, "next_atom_beyond_those_A": 3.27, "Voronoi_volume_A3": 17.0, "from_the_nearest_Cu_site_A": 2.37}, "antisites": ["Al on Cu, 2.4 Å from the empty site"], "atoms_between_sites": ["S"], "element_of_the_empty_site": "Cu", "emptiest_Cu_site_before_it_was_emptied": {"neighbours_A": {"Cu": [2.4, 2.4], "Al": [2.56, 2.56, 2.56, 2.56, 2.56, 2.56, 2.56, 2.56]}, "next_atom_beyond_those_A": 4.24, "Voronoi_volume_A3": 12.1}, "nearest_atom_to_that_site_now_A": 2.1, "S_to_that_A": 2.37, "host_atoms_well_off_their_sites": 1, "over_the_lowest_form_eV": {"r²SCAN": 0.0}}, {"form": "B", "S": {"neighbours_A": {"Al": [2.29, 2.41, 2.44, 2.52]}, "next_atom_beyond_those_A": 2.85, "Voronoi_volume_A3": 17.4, "from_the_nearest_Cu_site_A": 2.37}, "antisites": ["Al on Cu, 4.2 Å from the empty site"], "atoms_between_sites": ["S"], "element_of_the_empty_site": "Cu", "emptiest_Cu_site_before_it_was_emptied": {"neighbours_A": {"Cu": [2.4, 2.4], "Al": [2.56, 2.56, 2.56, 2.56, 2.56, 2.56, 2.56, 2.56]}, "next_atom_beyond_those_A": 4.24, "Voronoi_volume_A3": 12.1}, "nearest_atom_to_that_site_now_A": 0.21, "S_to_that_A": 2.71, "host_atoms_well_off_their_sites": 1, "over_the_lowest_form_eV": {"r²SCAN": 0.04}}, {"form": "C", "S": {"neighbours_A": {"Al": [2.4, 2.4, 2.4, 2.44], "Cu": [2.51]}, "next_atom_beyond_those_A": 2.91, "Voronoi_volume_A3": 16.3, "from_the_nearest_Cu_site_A": 2.53}, "antisites": ["Al on Cu, 2.4 Å from the empty site"], "atoms_between_sites": ["S"], "element_of_the_empty_site": "Cu", "emptiest_Cu_site_before_it_was_emptied": {"neighbours_A": {"Cu": [2.4, 2.4], "Al": [2.56, 2.56, 2.56, 2.56, 2.56, 2.56, 2.56, 2.56]}, "next_atom_beyond_those_A": 4.24, "Voronoi_volume_A3": 12.1}, "nearest_atom_to_that_site_now_A": 2.11, "S_to_that_A": 3.31, "host_atoms_well_off_their_sites": 1, "over_the_lowest_form_eV": {"r²SCAN": 0.4}}, {"form": "D", "S": {"neighbours_A": {"Al": [2.35, 2.38, 2.42, 2.76], "Cu": [2.51, 2.57]}, "next_atom_beyond_those_A": 3.22, "Voronoi_volume_A3": 16.3, "from_the_nearest_Cu_site_A": 2.51}, "antisites": ["Al on Cu, 4.8 Å from the empty site"], "atoms_between_sites": ["S"], "element_of_the_empty_site": "Cu", "emptiest_Cu_site_before_it_was_emptied": {"neighbours_A": {"Cu": [2.4, 2.4], "Al": [2.56, 2.56, 2.56, 2.56, 2.56, 2.56, 2.56, 2.56]}, "next_atom_beyond_those_A": 4.24, "Voronoi_volume_A3": 12.1}, "nearest_atom_to_that_site_now_A": 0.12, "S_to_that_A": 3.33, "host_atoms_well_off_their_sites": 1, "over_the_lowest_form_eV": {"r²SCAN": 0.73}}], "main_hops": [{"hop": 1, "between_forms": ["C", "A"], "atoms_that_move_A": [["S", 1.89]], "S_at_the_top": {"neighbours_A": {"Al": [2.37, 2.43], "Cu": [2.38]}, "next_atom_beyond_those_A": 2.74, "Voronoi_volume_A3": 16.3}, "top_over_its_two_ends_eV": {"r²SCAN": [0.13, 0.53]}, "top_over_the_lowest_form_eV": {"r²SCAN": 0.53}}, {"hop": 2, "between_forms": ["D", "one that isn't listed"], "atoms_that_move_A": [["Al", 2.01], ["S", 0.82]], "S_at_the_top": {"neighbours_A": {"Al": [2.29, 2.35, 2.36, 2.41], "Cu": [2.63]}, "next_atom_beyond_those_A": 2.97, "Voronoi_volume_A3": 14.8}, "top_over_the_lowest_form_eV": {"r²SCAN": 1.3}}, {"hop": 3, "between_forms": ["D", "A"], "atoms_that_move_A": [["Cu", 2.38]], "Cu_at_the_top": {"neighbours_A": {"Al": [2.35, 2.43, 2.45, 2.45]}, "next_atom_beyond_those_A": 2.87, "Voronoi_volume_A3": 15.7}, "top_over_its_two_ends_eV": {"r²SCAN": [0.58, 1.31]}, "top_over_the_lowest_form_eV": {"r²SCAN": 1.31}}], "lowest_route_in_any_direction": {"hops_in_a_repeat": 12, "repeat_A": 4.8, "highest_hop": 3, "migration_barrier_eV": {"r²SCAN": 1.31, "PBEsol": 1.19, "RPBE": 1.06}}}], "at_the_interface": [{"defect": "S in place of Cu, with one Cu vacancy", "searched": {"PET-MAD": {"starts": 470, "forms": 298, "paths": 524}, "r²SCAN": {"forms": 55, "paths": 22, "further_tops_looked_at": 24}}, "forms": [{"form": "A", "S": {"height_A": -0.31, "neighbours_A": {"Al": [2.35, 2.71], "Ti": [2.42, 2.44, 2.45, 2.88]}, "next_atom_beyond_those_A": 3.27, "Voronoi_volume_A3": 17.4, "from_the_nearest_Cu_site_A": 2.48, "moment_muB": 0.0}, "antisites": ["Al on Cu, 6.1 Å from the empty site"], "atoms_between_sites": ["Al", "Al", "Al", "S", "Ti", "Ti"], "element_of_the_empty_site": "Cu", "emptiest_Cu_site_before_it_was_emptied": {"height_A": -2.15, "neighbours_A": {"Al": [2.42, 2.49, 2.56, 2.56, 2.56, 2.6, 2.61, 2.63], "Cu": [2.51], "Ti": [3.01]}, "next_atom_beyond_those_A": 3.84, "Voronoi_volume_A3": 13.1}, "nearest_atom_to_that_site_now_A": 2.21, "S_to_that_A": 2.48, "host_atoms_well_off_their_sites": 3, "over_the_lowest_form_eV": {"r²SCAN": 0.0}}, {"form": "B", "S": {"height_A": -0.58, "neighbours_A": {"Ti": [2.35, 2.47, 2.56, 2.74], "Al": [2.58, 2.62, 2.66, 2.9]}, "next_atom_beyond_those_A": 3.25, "Voronoi_volume_A3": 15.8, "from_the_nearest_Cu_site_A": 2.34, "moment_muB": 0.0}, "emptiest_Cu_site_before_it_was_emptied": {"height_A": -2.1, "neighbours_A": {"Al": [2.45, 2.53, 2.54, 2.59, 2.59, 2.6, 2.62, 2.65], "Cu": [2.51], "Ti": [2.92]}, "next_atom_beyond_those_A": 3.88, "Voronoi_volume_A3": 13.2}, "nearest_atom_to_that_site_now_A": 1.83, "S_to_that_A": 4.02, "host_atoms_well_off_their_sites": 1, "over_the_lowest_form_eV": {"r²SCAN": 0.06}}, {"form": "C", "S": {"height_A": 0.6, "neighbours_A": {"Ti": [2.34, 2.34, 2.34, 2.38, 2.49], "Al": [2.84]}, "next_atom_beyond_those_A": 3.24, "Voronoi_volume_A3": 15.7, "from_the_nearest_Cu_site_A": 3.24, "moment_muB": -0.01}, "antisites": ["Al on Cu, 2.4 Å from the empty site", "Al on Cu, 6.7 Å from the empty site"], "atoms_between_sites": ["Al", "Al", "Cu", "S", "Ti", "Ti"], "element_of_the_empty_site": "Al", "emptiest_Cu_site_before_it_was_emptied": {"height_A": -2.15, "neighbours_A": {"Al": [2.42, 2.49, 2.56, 2.56, 2.56, 2.6, 2.61, 2.63], "Cu": [2.51], "Ti": [3.01]}, "next_atom_beyond_those_A": 3.84, "Voronoi_volume_A3": 13.1}, "nearest_atom_to_that_site_now_A": 0.29, "S_to_that_A": 3.24, "host_atoms_well_off_their_sites": 6, "over_the_lowest_form_eV": {"r²SCAN": 0.08}}, {"form": "D", "S": {"height_A": -0.48, "neighbours_A": {"Ti": [2.38, 2.42, 2.44, 2.7], "Al": [2.44, 2.76]}, "next_atom_beyond_those_A": 3.1, "Voronoi_volume_A3": 16.8, "from_the_nearest_Cu_site_A": 2.45, "moment_muB": -0.0}, "antisites": ["Al on Cu, 4.2 Å from the empty site"], "atoms_between_sites": ["S"], "element_of_the_empty_site": "Cu", "emptiest_Cu_site_before_it_was_emptied": {"height_A": -2.15, "neighbours_A": {"Al": [2.42, 2.49, 2.56, 2.56, 2.56, 2.6, 2.61, 2.63], "Cu": [2.51], "Ti": [3.01]}, "next_atom_beyond_those_A": 3.84, "Voronoi_volume_A3": 13.1}, "nearest_atom_to_that_site_now_A": 2.18, "S_to_that_A": 2.45, "host_atoms_well_off_their_sites": 1, "over_the_lowest_form_eV": {"r²SCAN": 0.1}}, {"form": "E", "S": {"height_A": -0.45, "neighbours_A": {"Al": [2.36], "Ti": [2.37, 2.44, 2.54, 2.58]}, "next_atom_beyond_those_A": 2.88, "Voronoi_volume_A3": 17.0, "from_the_nearest_Cu_site_A": 2.64, "moment_muB": -0.0}, "antisites": ["Al on Cu, 4.5 Å from the empty site"], "atoms_between_sites": ["Al", "S", "Ti", "Ti"], "element_of_the_empty_site": "Cu", "emptiest_Cu_site_before_it_was_emptied": {"height_A": -2.19, "neighbours_A": {"Cu": [2.45], "Al": [2.54, 2.56, 2.56, 2.58, 2.59, 2.59, 2.64, 2.67], "Ti": [2.8]}, "next_atom_beyond_those_A": 3.71, "Voronoi_volume_A3": 13.3}, "nearest_atom_to_that_site_now_A": 2.34, "S_to_that_A": 2.64, "host_atoms_well_off_their_sites": 3, "over_the_lowest_form_eV": {"r²SCAN": 0.17}}, {"form": "F", "S": {"height_A": -0.56, "neighbours_A": {"Ti": [2.34, 2.44, 2.58, 2.74], "Al": [2.48, 2.58, 2.69]}, "next_atom_beyond_those_A": 3.1, "Voronoi_volume_A3": 16.0, "from_the_nearest_Cu_site_A": 2.26, "moment_muB": 0.0}, "emptiest_Cu_site_before_it_was_emptied": {"height_A": -2.1, "neighbours_A": {"Cu": [2.47], "Al": [2.54, 2.55, 2.57, 2.57, 2.59, 2.62, 2.68, 2.76], "Ti": [2.83]}, "next_atom_beyond_those_A": 3.59, "Voronoi_volume_A3": 13.6}, "nearest_atom_to_that_site_now_A": 0.8, "S_to_that_A": 4.76, "host_atoms_well_off_their_sites": 3, "over_the_lowest_form_eV": {"r²SCAN": 0.22}}, {"form": "G", "S": {"height_A": -0.02, "neighbours_A": {"Ti": [2.37, 2.38, 2.45, 2.49], "Al": [2.45]}, "next_atom_beyond_those_A": 3.0, "Voronoi_volume_A3": 15.7, "from_the_nearest_Cu_site_A": 2.81, "moment_muB": -0.01}, "antisites": ["Al on Cu, 6.1 Å from the empty site"], "atoms_between_sites": ["Al", "Al", "Cu", "S"], "element_of_the_empty_site": "Cu", "emptiest_Cu_site_before_it_was_emptied": {"height_A": -2.1, "neighbours_A": {"Cu": [2.47], "Al": [2.54, 2.55, 2.57, 2.57, 2.59, 2.62, 2.68, 2.76], "Ti": [2.83]}, "next_atom_beyond_those_A": 3.59, "Voronoi_volume_A3": 13.6}, "nearest_atom_to_that_site_now_A": 2.29, "S_to_that_A": 7.12, "host_atoms_well_off_their_sites": 3, "over_the_lowest_form_eV": {"r²SCAN": 0.84}}, {"form": "H", "S": {"height_A": -0.34, "neighbours_A": {"Cu": [2.33], "Ti": [2.35, 2.41, 2.61, 2.64], "Al": [2.48, 2.52, 2.83]}, "next_atom_beyond_those_A": 3.35, "Voronoi_volume_A3": 13.4, "from_the_nearest_Cu_site_A": 2.14, "moment_muB": -0.01}, "emptiest_Cu_site_before_it_was_emptied": {"height_A": -2.15, "neighbours_A": {"Al": [2.42, 2.49, 2.56, 2.56, 2.56, 2.6, 2.61, 2.63], "Cu": [2.51], "Ti": [3.01]}, "next_atom_beyond_those_A": 3.84, "Voronoi_volume_A3": 13.1}, "nearest_atom_to_that_site_now_A": 1.84, "S_to_that_A": 3.83, "host_atoms_well_off_their_sites": 2, "over_the_lowest_form_eV": {"r²SCAN": 1.45}}], "main_hops": [{"hop": 1, "between_forms": ["one that isn't listed", "E"], "atoms_that_move_A": [["Cu", 4.02], ["Ti", 1.0], ["Ti", 0.92]], "Cu_at_the_top": {"height_A": -2.57, "neighbours_A": {"Al": [2.28, 2.32, 2.37, 2.73], "S": [2.37], "Cu": [2.6]}, "next_atom_beyond_those_A": 3.18, "Voronoi_volume_A3": 16.6, "moment_muB": -0.0}, "top_over_the_lowest_form_eV": {"r²SCAN": 1.87}}, {"hop": 2, "between_forms": ["G", "H"], "atoms_that_move_A": [["S", 2.6], ["Al", 1.91], ["Al", 1.14], ["Cu", 0.99], ["Al", 0.89], ["Al", 0.86], ["Ti", 0.8]], "S_at_the_top": {"height_A": -0.33, "neighbours_A": {"Al": [2.25, 2.33, 2.52], "Ti": [2.35, 2.35, 2.41]}, "next_atom_beyond_those_A": 3.02, "Voronoi_volume_A3": 13.4, "moment_muB": -0.0}, "top_over_its_two_ends_eV": {"r²SCAN": [1.11, 0.5]}, "top_over_the_lowest_form_eV": {"r²SCAN": 1.95}}, {"hop": 3, "between_forms": ["D", "F"], "atoms_that_move_A": [["Cu", 3.35], ["Al", 1.54], ["Al", 1.09]], "Cu_at_the_top": {"height_A": -2.01, "neighbours_A": {"Al": [2.28, 2.29, 2.44, 2.47, 2.55]}, "next_atom_beyond_those_A": 2.82, "Voronoi_volume_A3": 15.3, "moment_muB": 0.0}, "top_over_its_two_ends_eV": {"r²SCAN": [1.85, 1.73]}, "top_over_the_lowest_form_eV": {"r²SCAN": 1.96}}], "lowest_route_along_[010]": {"highest_hop": 3, "migration_barrier_eV": {"r²SCAN": 1.96, "PBEsol": 1.87, "RPBE": 1.78}}, "lowest_route_along_[-100]": {"highest_hop": 3, "migration_barrier_eV": {"r²SCAN": 1.96, "PBEsol": 1.87, "RPBE": 1.78}}}], "result": {"in the perfect crystal": {"migration_barrier_eV": {"r²SCAN": 1.31, "PBEsol": 1.19, "RPBE": 1.06}}, "along [010]": {"migration_barrier_eV": {"r²SCAN": 1.96, "PBEsol": 1.87, "RPBE": 1.78}}, "along [-100]": {"migration_barrier_eV": {"r²SCAN": 1.96, "PBEsol": 1.87, "RPBE": 1.78}}, "segregation_energy_eV_negative_if_bound": {"r²SCAN": -2.03, "PBEsol": -2.07, "RPBE": -1.82}, "easiest_top_over_the_lowest_state_in_the_perfect_crystal_eV": {"r²SCAN": -0.08, "PBEsol": -0.2, "RPBE": -0.04}, "easiest_direction_less_the_perfect_crystal_eV": {"r²SCAN": 0.65, "PBEsol": 0.68, "RPBE": 0.72}, "agreement": "The methods agree on the sign. In r²SCAN, PBEsol and RPBE the migration barrier is higher along the interface. They span 0.07 eV, or 10% of the largest.", "with_the_segregation_energy_counted": {"about": "That difference plus the segregation energy is the change in the activation energy of the flux that this defect carries, while it's dilute and in equilibrium with the perfect crystal. A strongly bound one soon fills its sites, and then gains less. Another defect may carry more.", "easiest_direction_less_the_perfect_crystal_eV": {"r²SCAN": -1.38, "PBEsol": -1.39, "RPBE": -1.1}, "agreement": "The methods agree on the sign. In r²SCAN, PBEsol and RPBE that flux has a lower activation energy along the interface. They span 0.29 eV, or 21% of the largest."}, "log10_rates": {"about": "The common logarithm of (kT/h) exp(−E/kT), per second, with that migration barrier as E. The prefactor is assumed, and entropies and correlation are left out, so it may be off by a few powers of ten. It's for a defect that is already there.", "at_100_C": {"easiest direction": {"r²SCAN": -13.6, "PBEsol": -12.4, "RPBE": -11.2, "spread": 2.4}, "perfect crystal": {"r²SCAN": -4.8, "PBEsol": -3.2, "RPBE": -1.4, "spread": 3.4}}, "at_400_C": {"easiest direction": {"r²SCAN": -1.5, "PBEsol": -0.9, "RPBE": -0.2, "spread": 1.3}, "perfect crystal": {"r²SCAN": 3.3, "PBEsol": 4.2, "RPBE": 5.2, "spread": 1.9}}}}, "structures": {"of": "S in place of Cu, with one Cu vacancy, at the interface, relaxed in r²SCAN", "cell_A": [[6.0007, 6.0007, 0.0], [-12.0015, 6.0007, 0.0], [-1.7239, -0.3663, 21.6312]], "interface_at_z_A": 10.82, "symbols": "Al Al Al Al Al Al Al Al Al Al Al Al Ti Ti Ti Ti Ti Ti Ti Ti Ti Ti Ti Ti Ti Ti Ti Cu Cu Cu Cu Cu Cu Al Al Al Al Al Al Al Al Al Al Al Al Al Al Al Al Al Al Al Al Al Al Al Al Al Al Al Al Al Al Al Al Al Al Al Al Al Al Al Al Al Al Al Al Al Al Al Al Ti Ti Ti Ti Ti Ti Ti Ti Ti Ti Ti Ti Ti Ti Ti Ti Ti Ti Ti Ti Ti Ti Ti Ti Ti Ti Ti Ti Ti Ti Ti Ti Ti Ti Ti Ti Ti Ti Ti Ti Ti Ti Ti Ti Ti Cu Cu Cu Cu Cu Cu Cu Cu Cu Cu Cu Cu Cu Cu Cu Cu Cu Cu Cu Cu Cu Cu S", "lowest_form_A": [[-6.83, 7.6, 20.86], [-7.43, 2.85, 21.2], [-4.1, 6.19, 21.25], [-4.16, 10.4, 0.41], [-1.38, 0.16, 21.08], [-7.83, 8.62, 0.28], [-9.13, 5.1, 21.09], [-0.52, 2.74, 21.1], [-0.83, 5.59, 21.53], [-1.54, 2.36, 0.47], [1.98, 5.35, 20.95], [-4.91, 3.7, 20.84], [3.6, 5.19, 18.62], [-7.49, 8.6, 18.37], [0.92, 6.16, 18.39], [1.77, 3.11, 19.14], [-9.32, 6.45, 18.86], [-2.06, 6.85, 19.25], [-0.96, 4.06, 18.81], [-0.3, 1.35, 18.57], [-5.5, 10.45, 19.29], [-4.8, 7.58, 18.87], [-3.84, 4.97, 18.5], [-3.01, 1.9, 19.3], [-6.55, 5.34, 19.23], [-6.14, 2.64, 18.61], [-8.75, 3.72, 18.66], [-4.83, 5.66, 0.28], [-3.94, 8.69, 21.19], [-8.02, 9.75, 20.71], [-11.01, 6.67, 20.82], [-2.58, 4.21, 20.7], [0.56, 7.34, 20.68], [-2.78, 9.8, 2.58], [-4.85, 5.79, 2.71], [0.07, 8.66, 2.75], [-7.86, 6.7, 2.39], [3.09, 3.85, 2.59], [-10.78, 5.76, 2.65], [-5.93, 8.72, 2.4], [4.13, 6.78, 2.62], [-2.93, 3.82, 2.58], [1.14, 5.76, 2.64], [0.09, 2.76, 2.67], [-1.88, 6.81, 2.53], [-5.96, 6.92, 4.94], [-1.78, 8.77, 4.94], [-2.96, 5.77, 4.86], [-4.78, 9.91, 4.86], [0.1, 0.83, 4.99], [-7.85, 8.79, 4.99], [-8.85, 5.85, 5.09], [1.19, 3.86, 5.01], [0.09, 6.86, 4.96], [-1.8, 2.74, 4.95], [3.09, 5.72, 4.93], [-4.84, 3.87, 5.04], [-3.06, 9.96, 7.04], [-4.75, 5.89, 7.18], [-5.83, 2.76, 7.46], [-8.05, 6.85, 7.8], [3.23, 3.74, 7.44], [-11.03, 5.82, 7.45], [-5.94, 8.72, 7.12], [-1.78, 0.81, 7.17], [-2.95, 3.9, 7.26], [1.28, 5.68, 7.23], [0.04, 2.83, 7.35], [-1.82, 6.96, 7.1], [-5.89, 7.52, 9.53], [-1.48, 7.84, 9.62], [-3.52, 5.71, 9.55], [-3.27, 10.35, 9.61], [-0.59, 1.14, 9.63], [-8.51, 9.02, 10.12], [-6.63, 4.93, 9.07], [0.53, 3.62, 9.89], [0.72, 6.34, 9.83], [-2.23, 3.32, 9.81], [3.19, 5.49, 9.47], [-5.03, 3.13, 10.15], [-3.28, 1.32, 11.4], [-8.5, 9.31, 12.76], [0.05, 7.47, 12.19], [1.57, 4.87, 11.94], [-10.52, 7.66, 11.64], [-3.56, 7.98, 11.36], [-1.4, 5.51, 11.33], [-1.0, 2.48, 12.13], [-7.01, 11.44, 11.69], [-6.33, 8.38, 12.08], [-5.35, 5.88, 11.65], [-3.45, 4.01, 12.14], [-8.05, 6.47, 10.92], [-7.42, 3.85, 11.64], [-9.93, 4.71, 12.28], [3.72, 5.66, 14.06], [-7.19, 8.3, 14.84], [1.12, 6.02, 14.42], [1.36, 3.24, 14.18], [-9.39, 6.82, 14.03], [-2.1, 6.98, 13.88], [-1.05, 4.52, 13.99], [-0.08, 1.07, 14.44], [-5.83, 10.44, 14.17], [-4.6, 7.96, 14.1], [-3.68, 4.95, 14.66], [-3.21, 2.23, 14.11], [-6.93, 5.82, 13.83], [-5.67, 3.43, 13.98], [-8.41, 3.56, 14.34], [-3.06, 0.61, 16.52], [-8.75, 9.92, 16.2], [-0.31, 7.56, 16.02], [0.68, 4.21, 16.64], [-10.24, 7.68, 16.62], [-2.93, 7.84, 16.67], [-1.77, 5.4, 16.6], [-1.47, 2.72, 16.3], [-12.55, 5.39, 16.7], [-5.37, 8.99, 16.7], [-5.15, 6.32, 16.42], [-4.16, 3.02, 16.67], [-7.76, 6.5, 16.66], [-6.67, 4.14, 16.5], [-9.91, 5.04, 16.22], [-3.77, 7.83, 1.26], [-6.69, 4.56, 1.5], [-9.97, 7.82, 1.43], [-6.84, 10.88, 1.3], [2.05, 7.81, 1.38], [-0.91, 4.81, 1.39], [-6.88, 4.84, 3.9], [-3.9, 7.86, 3.66], [-6.83, 10.77, 3.72], [-9.84, 7.79, 3.84], [-0.88, 4.8, 3.77], [-3.85, 1.81, 3.78], [-3.85, 7.86, 6.03], [-6.86, 4.86, 6.41], [-9.89, 7.82, 6.3], [-6.84, 10.79, 6.16], [-3.86, 1.81, 6.15], [-0.9, 4.84, 6.15], [-3.72, 8.01, 8.46], [-10.16, 7.66, 8.86], [-1.01, 5.07, 8.54], [-3.69, 1.74, 8.54], [-5.42, 10.01, 10.51]], "top_of_the_easiest_route_A": [[-6.83, 7.6, 20.86], [-7.43, 2.85, 21.2], [-4.1, 6.19, 21.25], [-4.16, 10.4, 0.41], [-1.38, 0.16, 21.08], [-7.83, 8.62, 0.28], [-9.13, 5.1, 21.09], [-0.52, 2.74, 21.1], [-0.83, 5.59, 21.53], [-1.54, 2.36, 0.47], [1.98, 5.35, 20.95], [-4.91, 3.7, 20.84], [3.6, 5.19, 18.62], [-7.49, 8.6, 18.37], [0.92, 6.16, 18.39], [1.77, 3.11, 19.14], [-9.32, 6.45, 18.86], [-2.06, 6.85, 19.25], [-0.96, 4.06, 18.81], [-0.3, 1.35, 18.57], [-5.5, 10.45, 19.29], [-4.8, 7.58, 18.87], [-3.84, 4.97, 18.5], [-3.01, 1.9, 19.3], [-6.55, 5.34, 19.23], [-6.14, 2.64, 18.61], [-8.75, 3.72, 18.66], [-4.83, 5.66, 0.28], [-3.94, 8.69, 21.19], [-8.02, 9.75, 20.71], [-11.01, 6.67, 20.82], [-2.58, 4.21, 20.7], [0.56, 7.34, 20.68], [-2.82, 9.79, 2.63], [-4.89, 5.87, 2.74], [0.04, 8.68, 2.77], [-7.89, 6.71, 2.36], [3.01, 3.89, 2.52], [-10.84, 5.73, 2.61], [-5.96, 8.7, 2.46], [4.1, 6.78, 2.59], [-3.01, 3.89, 2.58], [1.08, 5.82, 2.63], [0.03, 2.82, 2.6], [-1.95, 6.86, 2.6], [-5.94, 6.93, 5.07], [-1.86, 8.83, 5.05], [-3.0, 5.85, 4.99], [-4.88, 9.85, 5.0], [-0.01, 0.84, 4.86], [-7.9, 8.77, 4.9], [-9.0, 5.76, 4.87], [1.12, 3.94, 4.89], [0.06, 6.95, 4.97], [-1.83, 2.81, 4.94], [3.06, 5.74, 4.9], [-4.84, 3.91, 5.04], [-2.9, 10.03, 7.26], [-4.78, 5.83, 7.48], [-5.79, 2.9, 7.46], [-8.18, 6.96, 7.07], [3.12, 3.76, 7.35], [-10.97, 5.79, 7.24], [-6.11, 8.74, 7.41], [-1.76, 0.75, 7.14], [-2.91, 3.94, 7.28], [1.31, 5.75, 7.2], [-0.04, 2.92, 7.25], [-1.78, 7.02, 7.2], [-5.21, 6.08, 10.42], [-1.24, 7.99, 9.71], [-2.88, 5.81, 9.52], [-3.98, 8.27, 9.06], [-0.65, 1.21, 9.56], [-8.11, 8.41, 9.6], [-8.99, 5.56, 9.49], [0.83, 3.64, 9.87], [0.96, 6.39, 9.8], [-2.05, 3.4, 9.86], [3.39, 5.15, 9.73], [-4.81, 3.23, 9.99], [-3.06, 1.38, 11.32], [-8.32, 9.34, 12.22], [0.1, 7.65, 12.14], [1.7, 5.04, 12.0], [-10.34, 7.36, 11.26], [-3.15, 7.72, 11.64], [-0.93, 5.38, 11.38], [-0.67, 2.61, 12.08], [-6.77, 11.75, 11.86], [-5.75, 8.86, 11.37], [-5.1, 6.16, 12.93], [-3.46, 4.33, 12.06], [-7.74, 6.71, 11.69], [-6.9, 4.16, 11.6], [-9.66, 4.64, 12.12], [3.68, 5.53, 14.01], [-7.2, 8.24, 14.45], [1.09, 6.13, 14.41], [1.44, 3.33, 14.06], [-9.56, 6.82, 13.92], [-2.08, 6.9, 13.99], [-1.01, 4.47, 14.08], [-0.18, 1.19, 14.51], [-5.77, 10.52, 14.06], [-4.49, 8.21, 14.16], [-3.56, 4.84, 14.82], [-3.07, 2.18, 14.04], [-7.09, 5.67, 14.28], [-5.55, 3.42, 14.05], [-8.3, 3.51, 14.26], [-3.03, 0.56, 16.47], [-8.66, 9.85, 16.14], [-0.3, 7.55, 16.06], [0.74, 4.23, 16.6], [-10.26, 7.69, 16.58], [-2.93, 7.88, 16.71], [-1.73, 5.43, 16.68], [-1.48, 2.75, 16.39], [-12.51, 5.4, 16.68], [-5.44, 9.0, 16.63], [-5.14, 6.37, 16.32], [-4.16, 2.96, 16.72], [-7.76, 6.6, 16.68], [-6.66, 4.17, 16.63], [-9.84, 5.03, 16.17], [-3.82, 7.84, 1.31], [-6.72, 4.56, 1.5], [-10.02, 7.8, 1.36], [-6.88, 10.86, 1.3], [2.02, 7.86, 1.37], [-1.02, 4.89, 1.37], [-6.9, 4.86, 3.88], [-3.93, 7.88, 3.81], [-6.88, 10.74, 3.7], [-9.92, 7.81, 3.7], [-0.95, 4.85, 3.75], [-3.87, 1.84, 3.78], [-3.92, 7.91, 6.34], [-6.84, 4.91, 6.33], [-10.08, 7.9, 6.06], [-6.89, 10.75, 6.15], [-3.85, 1.84, 6.16], [-0.9, 4.92, 6.1], [-6.8, 6.38, 8.8], [-10.27, 7.76, 8.53], [-0.76, 5.09, 8.5], [-3.46, 1.76, 8.54], [-5.19, 10.97, 10.28]]}, "notes_on_the_results": {"doubts": ["For S in place of Cu, with one Cu vacancy, at the interface: the host can rebuild around it into a structure that is 1.70 eV lower in r²SCAN, at the relaxations' settings. That was set aside, so its forms here are only metastable, and a route through rebuilt ones might have a lower top.", "For S in place of Cu, with one Cu vacancy, at the interface: its lowest form has an atom on another element's site, and might come apart. Such forms weren't sought systematically, so other cells may have one that was missed. The relaxed hops of its routes don't pass that form, so its barriers assume equilibrium between the forms, and leaving it may take more.", "For S in place of Cu, with one Cu vacancy, at the interface: its route along [010] passes a form with an atom on another element's site, and such routes weren't sought systematically.", "For S in place of Cu, with one Cu vacancy, at the interface: its route along [-100] passes a form with an atom on another element's site, and such routes weren't sought systematically.", "For S in place of Cu, with one Cu vacancy, at the interface: in r²SCAN, the cell without the defect is magnetic, which may be an artefact.", "For S in place of Cu, with one Cu vacancy, at the interface: the final single point at its lowest form is magnetic, which lowers it by 0.14 eV in r²SCAN, and it wasn't relaxed in that state.", "For S in place of Cu, with one Cu vacancy, at the interface: the final single point at its highest point along [010] is magnetic, which lowers it by 0.13 eV in r²SCAN, and it wasn't relaxed in that state.", "For S in place of Cu, with one Cu vacancy, at the interface: the final single point at its highest point along [-100] is magnetic, which lowers it by 0.13 eV in r²SCAN, and it wasn't relaxed in that state.", "For S in place of Cu, with one Cu vacancy, in the perfect crystal: its lowest form has an atom on another element's site, and might come apart. Such forms weren't sought systematically, so other cells may have one that was missed. In r²SCAN, at the relaxations' settings, it lies 1.17 eV under the lowest relaxed form with none, from which its barriers would be that much lower.", "For S in place of Cu, with one Cu vacancy, in the perfect crystal: its route in any direction passes a form with an atom on another element's site, and such routes weren't sought systematically.", "At the interface a lone Cu vacancy's lowest form has antisites in r²SCAN. Those weren't sought systematically beside the guest, so the pair may be only metastable, and its values don't compare with that vacancy's."]}, "run_times": ["search for forms and paths on the learned potential PET-MAD (149 atoms): 6,713 s on 16 vCPUs (Intel Xeon).", "force constants on the learned potential PET-MAD, from which DFT's optimiser starts, 20 runs (149 atoms): 37 to 462 s each on 8 vCPUs (AMD EPYC, Intel Xeon).", "r²SCAN relaxations of forms, paths and saddles in the DFT code, 23 runs (149 atoms): 14 to 302 s each on one H100.", "search for forms and paths on the learned potential PET-MAD, 23 runs (95 to 149 atoms): 2 to 3,072 s each on 8 vCPUs (AMD EPYC, Intel Xeon).", "r²SCAN single point, with a search for lower electronic states, in the DFT code, 13 runs (149 atoms): 156 to 291 s each on one H100.", "PBEsol stresses of the perfect crystal, for its lattice, in the DFT code (6 atoms): 51 s on 16 vCPUs (AMD EPYC).", "PBEsol single point, with a search for lower electronic states, in the DFT code, 9 runs (149 atoms): 22 to 26 s each on one H100.", "RPBE stresses of the perfect crystal, for its lattice, in the DFT code (6 atoms): 49 s on 16 vCPUs (AMD EPYC).", "RPBE single point, with a search for lower electronic states, in the DFT code, 9 runs (149 atoms): 29 to 42 s each on one H100.", "r²SCAN single point, with a search for lower electronic states, in the DFT code (150 atoms): 186 s on one H200.", "PBEsol single point, with a search for lower electronic states, in the DFT code (150 atoms): 24 s on one H200.", "RPBE single point, with a search for lower electronic states, in the DFT code (150 atoms): 48 s on one H200.", "r²SCAN relaxations of forms, paths and saddles in the DFT code, 10 runs (95 atoms): 86 to 946 s each on 8 vCPUs (AMD EPYC, Intel Xeon).", "r²SCAN single point, with a search for lower electronic states, in the DFT code, 8 runs (95 to 96 atoms): 247 to 439 s each on 8 vCPUs (AMD EPYC, AMD EPYC 9755, Intel Xeon).", "PBEsol single point, with a search for lower electronic states, in the DFT code, 5 runs (95 to 96 atoms): 116 to 166 s each on 8 vCPUs (AMD EPYC, AMD EPYC 9755).", "RPBE single point, with a search for lower electronic states, in the DFT code, 5 runs (95 to 96 atoms): 129 to 522 s each on 8 vCPUs (AMD EPYC, AMD EPYC 9755, Intel Xeon)."]}